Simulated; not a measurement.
{"formula": "C3H4N4O2", "space_group": "P2_1/c", "property": "refractive index and optical absorption", "method": {"name": "r²SCAN+rVV10 by independent particles, moved to HSE06's gap, without excitons, local fields, phonons or spin–orbit coupling", "program": "dft", "known_error": "In our tests on three crystals of molecules or rare-gas atoms the refractive index was 6 to 9% too high, partly because their relaxed cells are denser than the measured ones."}, "notes": ["Local fields, which are strong in a molecule or a molecular ion, would lower the index most along its bonds, and can halve the birefringence, though they hardly changed a carbonate's.", "The onsets rest on HSE06's gap, which is too narrow in such crystals, and leave out excitons, which lower a real edge and so take back much of that error, or reverse it. In our two tests, that gap lay 0.3 and 0.4 eV above the measured edge of absorption.", "Coordinates of k are in the reciprocal axes of the conventional cell.", "The remaining notes are on the crystal's structure and ground state.", "In a crystal of molecules, the gap in r²SCAN+rVV10 was typically 35 to 45% narrower than by G₀W₀ in our tests."], "structure": {"cell": {"a": 7.06, "b": 7.139, "c": 9.953, "beta": 102.38}, "sites": [["C", "4e", 0.0447, 0.1156, 0.1968], ["C", "4e", 0.1654, 0.0925, 0.3403], ["C", "4e", 0.3552, 0.1886, 0.3647], ["H", "4e", 0.0844, 0.1445, 0.4147], ["H", "4e", 0.1871, 0.5575, 0.8605], ["H", "4e", 0.2119, 0.5805, 0.4067], ["H", "4e", 0.4168, 0.2437, 0.1641], ["O", "4e", 0.0989, 0.1929, 0.1031], ["O", "4e", 0.1305, 0.5432, 0.3145], ["N", "4e", 0.3801, 0.6801, 0.5362], ["N", "4e", 0.3826, 0.6717, 0.6659], ["N", "4e", 0.4528, 0.2461, 0.2709], ["N", "4e", 0.4603, 0.2341, 0.4874]], "relaxed_in": "r²SCAN+rVV10", "starting_structure": "a measured one from the Crystallography Open Database"}, "values": {"refractive_index_at_long_wavelengths": 1.64, "electronic_permittivity": 2.7, "refractive_index_at_589_nm": 1.66, "refractive_index_at_589_nm_by_polarisation": {"along b": 1.54, "nearly perpendicular to the bc plane": 1.69, "at 4° from c": 1.74}, "birefringence_at_long_wavelengths": 0.195, "birefringence_at_589_nm": 0.205, "abbe_number": 53, "onset_of_direct_absorption_at_1_per_μm_eV": 6.36, "onset_above_band_gap_eV": 0.02, "onset_of_direct_absorption_at_10_per_μm_eV": 7.03, "direct_absorption_at_589_nm_per_μm": 0, "efficiency_of_an_ideal_solar_cell_0.5_μm_thick_by_direct_absorption_percent": 0.0}, "ground_state": {"method": "r²SCAN+rVV10", "program": "dft", "energy_above_hull_meV_per_atom": 247, "magnetic_order": "none"}, "notes_on_the_results": {"notes": ["Every transition is moved up by 1.45 eV, which makes the least direct gap 6.34 eV, as in HSE06. That is also its band gap, to within 0.02 eV.", "The transition across r²SCAN+rVV10's least direct gap, at the zone-boundary point k = (0.5, 0, 0), is weak: its Kane energy 2|p|²/m is 0.06 eV, as a mean over polarisations. That is summed over the 2 transitions within about 0.03 eV of the lowest. The first transition at that point whose mean Kane energy is 1 eV or more lies 0.73 eV higher.", "The polarisations' onsets lie close together: their spread, from where one reaches 1 per μm to where all do, is 0.03 eV.", "Up to 13 eV, the mean ε₂, smoothed by 0.1 eV, has peaks of 2.1 at 7.2 eV, 4.9 at 8.5 eV and 1.4 at 10.9 eV.", "The remaining notes are on the crystal's structure and ground state.", "Its volume ends 5% smaller than in the measured structure from which it began. The calculation leaves out thermal and zero-point expansion."]}, "run_times": {"this_property": ["HSE06 single point with band energies (52 atoms, 12 k-points, bands at 6 k-points): 20 s on 16 vCPUs (AMD EPYC).", "r²SCAN+rVV10 single point with independent-particle optics (52 atoms, 36 k-points, 218 bands, k·p interpolation between the k-points): 32 s on 16 vCPUs (AMD EPYC).", "r²SCAN+rVV10 single point with independent-particle optics (52 atoms, 36 k-points, 1 k-point for the optics, 83 empty bands): 22 s on 16 vCPUs (AMD EPYC).", "Together these used 20 vCPU-minutes."]}}